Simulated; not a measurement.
{"material": "TiN(001) on ZrO₂(101) (tetragonal zirconia structure)", "family": "metal films on oxides and halides", "design": {"metal": "TiN(001)", "substrate": "t-ZrO2(101)"}, "interface": "TiN(001) on ZrO₂(101) (tetragonal zirconia structure)", "metal_structure": "rock salt", "model": "A clean film on a clean face, at 0 K. It is strained to a common cell with at least six of its atoms to a layer, and never to a smaller one or a multiple of that, even where the two lattices match, so it usually meets the face at many different sites. The work of adhesion is the work to part them, or twice the metal's surface energy if that is less. The contact angle follows from it by the Young–Dupré equation.", "method": "r²SCAN+rVV10 with PAW at 450 eV, in the DFT code. The learned potential PET-MAD searched for the face's reconstruction and the film's placing, and DFT relaxed the lowest that it found, with the ceramic's lower half held and the film's outer layers rigid. There is no dipole correction. Each material's crystal and surface energy, and an insulator's band edges, were calculated once beforehand, and aren't among this design's timed runs.", "check_against_measurements": {"summary": "The work of adhesion was compared with published wetting, mostly read at second hand (Harding 1970, Ogino 1973, Li 1992, Gladkikh 2015, and others). Nearly all is of liquid drops, whose works were divided by 0.78, the median ratio of the liquids' measured tensions to the calculated surface energies. On 46 pairs, changes were 0.73 J/m² off, against 0.84 for predicting none, but changes of substrate alone were no better than predicting none, and Fe, Co and Ni on silica came out about 1 J/m² too low. So the least change is supported only for a change of metal. A single contact angle, fitted to all pairs, does better, at 0.60. Pairs that reacted in the laboratory were left out, though some are allowed here, such as Ti on MgO. The angle was not scored, and the height and the barrier are unchecked. Three pairs that were found later, on Y₂O₃ and BaTiO₃, were missed by 0.4 to 0.6 J/m², and leave those figures nearly as they are. Only 16 of the listed crystals were compared, so the rest are unchecked, as are films of Sb, Bi and compounds.", "properties": {"work of adhesion": {"bar": "missed, with an error in a change of 0.73 J/m² where at most 0.45 was allowed, and 73% of signs right where 80% were needed", "least_change_taken_as_resolved": "0.8 J/m²"}}, "failed": {"a work of adhesion's change between two substrates": "an error in a change of 0.68 J/m², against a bar of 0.45 and 0.60 for predicting no change"}}, "warnings": ["The film is perfectly ordered, and none of its elements is let gather at a face. Its contact angle is only formal."], "work_of_adhesion_J_per_m2": 1.49, "work_to_part_J_per_m2": 1.49, "work_to_part_before_sides_relax_J_per_m2": 2.03, "work_to_part_by_PET_MAD_J_per_m2": 1.1, "given_back_as_sides_relax_J_per_m2": {"film": 0.17, "ceramic": 0.36}, "contact_angle_degrees": 99, "metal_surface_energy_J_per_m2": 1.78, "ceramic_surface_energy_mean_of_both_faces_J_per_m2": 1.48, "first_layer_above_highest_ceramic_atom_angstrom": 1.91, "first_layer_to_nearest_ceramic_atom": {"N–O": {"least_angstrom": 2.56, "mean_angstrom": 2.68, "film_atoms": 10, "film_atoms_near_the_least": 10, "near_means_within_angstrom": 0.35}, "N–Zr": {"least_angstrom": 2.29, "mean_angstrom": 2.95, "film_atoms": 10, "film_atoms_near_the_least": 1, "near_means_within_angstrom": 0.35}, "Ti–O": {"least_angstrom": 2.01, "mean_angstrom": 2.31, "film_atoms": 10, "film_atoms_near_the_least": 7, "near_means_within_angstrom": 0.35}, "Ti–Zr": {"least_angstrom": 3.18, "mean_angstrom": 3.27, "film_atoms": 10, "film_atoms_near_the_least": 10, "near_means_within_angstrom": 0.35}}, "in_the_top_angstrom_of_a_cell_of_the_bare_face": "2 O and 2 Zr", "area_angstrom2": 90.9, "film_principal_strains": [0.0579, -0.0378], "angle_as_laid_between_film_shortest_in_plane_bond_and_face_shortest_repeat_degrees": 47.7, "k_mesh": [4, 2, 1], "electron_barrier_with_HSE06_edges_eV": 1.22, "ceramic_HSE06_gap_on_its_mesh_eV": 5.71, "barrier_range_over_the_middle_atoms_eV": 0.83, "barrier_definition": "The bulk's HSE06 conduction edge, lined up on the electrostatic potential at the slab's middle atoms, less the slab's r²SCAN+rVV10 Fermi level. The range is the span of those atoms' line-ups. That span is between single sites of a thin, relaxed slab, and isn't the mean's error. In 173 test designs the innermost atoms alone moved the mean by at most about 0.25 eV.", "bulk_HSE06_and_r2SCAN_edges_seconds_on_16_CPUs": 43, "structure_relaxed_by_PET_MAD": {"cell_angstrom": [[-6.321, 0.0, 0.0], [0.0, -14.374, 0.0], [0.0, 0.0, 27.014]], "elements": ["O", "O", "O", "O", "O", "O", "O", "O", "Zr", "Zr", "Zr", "Zr", "Zr", "Zr", "Zr", "Zr", "O", "O", "O", "O", "O", "O", "O", "O", "O", "O", "O", "O", "O", "O", "O", "O", "Zr", "Zr", "Zr", "Zr", "Zr", "Zr", "Zr", "Zr", "O", "O", "O", "O", "O", "O", "O", "O", "O", "O", "O", "O", "O", "O", "O", "O", "Zr", "Zr", "Zr", "Zr", "Zr", "Zr", "Zr", "Zr", "O", "O", "O", "O", "O", "O", "O", "O", "Ti", "Ti", "Ti", "Ti", "Ti", "Ti", "Ti", "Ti", "Ti", "Ti", "N", "N", "N", "N", "N", "N", "N", "N", "N", "N", "Ti", "Ti", "Ti", "Ti", "Ti", "Ti", "Ti", "Ti", "Ti", "Ti", "N", "N", "N", "N", "N", "N", "N", "N", "N", "N", "Ti", "Ti", "Ti", "Ti", "Ti", "Ti", "Ti", "Ti", "Ti", "Ti", "N", "N", "N", "N", "N", "N", "N", "N", "N", "N", "Ti", "Ti", "Ti", "Ti", "Ti", "Ti", "Ti", "Ti", "Ti", "Ti", "N", "N", "N", "N", "N", "N", "N", "N", "N", "N"], "positions_angstrom": [[-1.021, -8.796, 5.5], [-1.021, -5.202, 5.5], [-1.021, -1.609, 5.5], [-1.021, -12.389, 5.5], [-4.515, -10.736, 5.751], [-4.515, -7.143, 5.751], [-4.515, -3.549, 5.751], [-4.515, -14.33, 5.751], [-5.489, -8.908, 6.36], [-5.489, -5.314, 6.36], [-5.489, -1.721, 6.36], [-5.489, -12.501, 6.36], [-2.247, -10.854, 6.455], [-2.247, -7.261, 6.455], [-2.247, -3.668, 6.455], [-2.247, -0.074, 6.455], [-3.082, -8.99, 7.049], [-3.082, -5.397, 7.049], [-3.082, -1.803, 7.049], [-3.082, -12.584, 7.049], [-0.366, -10.671, 7.276], [-0.366, -7.078, 7.276], [-0.366, -3.484, 7.276], [-0.366, -14.265, 7.276], [-5.256, -8.886, 8.438], [-5.256, -5.293, 8.438], [-5.256, -1.7, 8.438], [-5.256, -12.48, 8.438], [-2.499, -10.78, 8.737], [-2.499, -7.187, 8.737], [-2.499, -3.594, 8.737], [-2.499, 0.0, 8.737], [-3.353, -8.984, 9.327], [-3.353, -5.39, 9.327], [-3.353, -1.797, 9.327], [-3.353, -12.577, 9.327], [-0.192, -10.78, 9.327], [-0.192, -7.187, 9.327], [-0.192, -3.594, 9.327], [-0.192, 0.0, 9.327], [-1.092, -8.978, 9.966], [-1.06, -5.384, 9.997], [-1.053, -1.766, 10.05], [-1.076, -12.584, 10.029], [-4.586, -10.646, 10.266], [-4.611, -7.14, 10.28], [-4.638, -3.483, 10.195], [-4.624, -14.304, 10.179], [-3.143, -8.886, 11.588], [-3.225, -5.198, 11.371], [-3.247, -1.698, 11.397], [-3.264, -12.602, 11.417], [-0.441, -10.761, 11.588], [-0.499, -7.213, 11.648], [-0.396, -3.584, 11.702], [-0.304, 0.035, 11.775], [-1.177, -9.043, 12.21], [-1.265, -5.381, 12.198], [-1.256, -1.78, 12.331], [-1.268, -12.594, 12.262], [-4.36, -10.756, 12.331], [-4.4, -7.141, 12.352], [-4.431, -3.555, 12.221], [-4.409, -14.38, 12.194], [-5.408, -8.942, 12.988], [-5.44, -5.463, 12.97], [-5.392, -1.823, 12.91], [-5.445, -12.359, 13.01], [-2.48, -11.044, 13.169], [-2.591, -6.626, 13.233], [-2.558, -3.329, 13.159], [-2.513, -14.406, 13.134], [-5.672, -23.224, 15.218], [-5.689, -20.28, 15.221], [-5.685, -17.405, 15.319], [-5.686, -14.608, 15.351], [-5.673, -26.157, 15.224], [-8.845, -23.205, 15.365], [-8.859, -20.404, 15.217], [-8.872, -17.497, 15.195], [-8.864, -14.556, 15.196], [-8.839, -26.009, 15.22], [-7.236, -21.798, 15.17], [-7.266, -18.918, 15.118], [-7.274, -16.023, 15.078], [-7.267, -13.13, 15.104], [-7.233, -24.621, 15.158], [-4.148, -21.786, 15.169], [-4.126, -18.876, 15.189], [-4.096, -16.01, 15.254], [-4.101, -13.168, 15.213], [-4.125, -24.654, 15.162], [-7.243, -24.651, 17.285], [-7.245, -21.771, 17.287], [-7.284, -18.913, 17.274], [-7.304, -16.027, 17.285], [-7.285, -13.132, 17.278], [-4.123, -24.664, 17.293], [-4.13, -21.763, 17.295], [-4.096, -18.9, 17.292], [-4.075, -16.023, 17.318], [-4.084, -13.143, 17.301], [-5.68, -23.214, 17.278], [-5.686, -20.326, 17.274], [-5.692, -17.456, 17.295], [-5.691, -14.589, 17.306], [-5.683, -26.098, 17.277], [-8.847, -23.211, 17.311], [-8.849, -20.349, 17.282], [-8.844, -17.47, 17.282], [-8.839, -14.58, 17.282], [-8.842, -26.073, 17.282], [-5.684, -23.211, 19.402], [-5.684, -20.336, 19.402], [-5.684, -17.461, 19.402], [-5.684, -14.586, 19.402], [-5.684, -26.086, 19.402], [-8.845, -23.211, 19.402], [-8.845, -20.336, 19.402], [-8.845, -17.461, 19.402], [-8.845, -14.586, 19.402], [-8.845, -26.086, 19.402], [-7.264, -21.773, 19.402], [-7.264, -18.899, 19.402], [-7.264, -16.024, 19.402], [-7.264, -13.149, 19.402], [-7.264, -24.648, 19.402], [-4.104, -21.773, 19.402], [-4.104, -18.899, 19.402], [-4.104, -16.024, 19.402], [-4.104, -13.149, 19.402], [-4.104, -24.648, 19.402], [-7.264, -24.648, 21.514], [-7.264, -21.773, 21.514], [-7.264, -18.899, 21.514], [-7.264, -16.024, 21.514], [-7.264, -13.149, 21.514], [-4.104, -24.648, 21.514], [-4.104, -21.773, 21.514], [-4.104, -18.899, 21.514], [-4.104, -16.024, 21.514], [-4.104, -13.149, 21.514], [-5.684, -23.211, 21.514], [-5.684, -20.336, 21.514], [-5.684, -17.461, 21.514], [-5.684, -14.586, 21.514], [-5.684, -26.086, 21.514], [-8.845, -23.211, 21.514], [-8.845, -20.336, 21.514], [-8.845, -17.461, 21.514], [-8.845, -14.586, 21.514], [-8.845, -26.086, 21.514]]}, "structure_relaxed_by_DFT": {"cell_angstrom": [[-6.321, 0.0, 0.0], [0.0, -14.374, 0.0], [0.0, 0.0, 27.014]], "elements": ["O", "O", "O", "O", "O", "O", "O", "O", "Zr", "Zr", "Zr", "Zr", "Zr", "Zr", "Zr", "Zr", "O", "O", "O", "O", "O", "O", "O", "O", "O", "O", "O", "O", "O", "O", "O", "O", "Zr", "Zr", "Zr", "Zr", "Zr", "Zr", "Zr", "Zr", "O", "O", "O", "O", "O", "O", "O", "O", "O", "O", "O", "O", "O", "O", "O", "O", "Zr", "Zr", "Zr", "Zr", "Zr", "Zr", "Zr", "Zr", "O", "O", "O", "O", "O", "O", "O", "O", "Ti", "Ti", "Ti", "Ti", "Ti", "Ti", "Ti", "Ti", "Ti", "Ti", "N", "N", "N", "N", "N", "N", "N", "N", "N", "N", "Ti", "Ti", "Ti", "Ti", "Ti", "Ti", "Ti", "Ti", "Ti", "Ti", "N", "N", "N", "N", "N", "N", "N", "N", "N", "N", "Ti", "Ti", "Ti", "Ti", "Ti", "Ti", "Ti", "Ti", "Ti", "Ti", "N", "N", "N", "N", "N", "N", "N", "N", "N", "N", "Ti", "Ti", "Ti", "Ti", "Ti", "Ti", "Ti", "Ti", "Ti", "Ti", "N", "N", "N", "N", "N", "N", "N", "N", "N", "N"], "positions_angstrom": [[-1.021, -8.796, 5.5], [-1.021, -5.202, 5.5], [-1.021, -1.609, 5.5], [-1.021, -12.389, 5.5], [-4.515, -10.736, 5.751], [-4.515, -7.143, 5.751], [-4.515, -3.549, 5.751], [-4.515, -14.33, 5.751], [-5.489, -8.908, 6.36], [-5.489, -5.314, 6.36], [-5.489, -1.721, 6.36], [-5.489, -12.501, 6.36], [-2.247, -10.854, 6.455], [-2.247, -7.261, 6.455], [-2.247, -3.668, 6.455], [-2.247, -0.074, 6.455], [-3.082, -8.99, 7.049], [-3.082, -5.397, 7.049], [-3.082, -1.803, 7.049], [-3.082, -12.584, 7.049], [-0.366, -10.671, 7.276], [-0.366, -7.078, 7.276], [-0.366, -3.484, 7.276], [-0.366, -14.265, 7.276], [-5.256, -8.886, 8.438], [-5.256, -5.293, 8.438], [-5.256, -1.7, 8.438], [-5.256, -12.48, 8.438], [-2.499, -10.78, 8.737], [-2.499, -7.187, 8.737], [-2.499, -3.594, 8.737], [-2.499, 0.0, 8.737], [-3.353, -8.984, 9.327], [-3.353, -5.39, 9.327], [-3.353, -1.797, 9.327], [-3.353, -12.577, 9.327], [-0.192, -10.78, 9.327], [-0.192, -7.187, 9.327], [-0.192, -3.594, 9.327], [-0.192, 0.0, 9.327], [-1.101, -8.978, 9.845], [-1.058, -5.366, 9.965], [-1.086, -1.777, 9.846], [-1.062, -12.578, 9.978], [-4.594, -10.679, 10.266], [-4.614, -7.142, 10.278], [-4.626, -3.501, 10.152], [-4.618, -14.326, 10.134], [-3.15, -8.915, 11.53], [-3.218, -5.184, 11.343], [-3.25, -1.729, 11.396], [-3.228, -12.678, 11.365], [-0.497, -10.74, 11.581], [-0.572, -7.21, 11.589], [-0.365, -3.511, 11.673], [-0.313, -0.026, 11.7], [-1.205, -9.008, 12.31], [-1.229, -5.331, 12.174], [-1.211, -1.76, 12.599], [-1.225, -12.6, 12.243], [-4.353, -10.712, 12.364], [-4.334, -7.156, 12.389], [-4.407, -3.536, 12.166], [-4.384, -14.364, 12.137], [-5.434, -8.926, 12.942], [-5.436, -5.467, 12.892], [-5.362, -1.802, 13.002], [-5.42, -12.406, 12.911], [-2.509, -11.185, 13.131], [-2.546, -6.564, 13.188], [-2.545, -3.391, 13.109], [-2.515, -14.425, 13.094], [-5.682, -23.249, 15.09], [-5.682, -20.304, 15.106], [-5.666, -17.411, 15.185], [-5.677, -14.663, 15.204], [-5.673, -26.19, 15.11], [-8.868, -23.219, 15.189], [-8.846, -20.407, 15.13], [-8.893, -17.538, 15.107], [-8.898, -14.578, 15.1], [-8.843, -26.057, 15.12], [-7.221, -21.813, 15.086], [-7.267, -18.949, 15.031], [-7.319, -16.057, 14.876], [-7.275, -13.151, 14.993], [-7.227, -24.655, 15.058], [-4.155, -21.804, 15.019], [-4.117, -18.901, 15.115], [-4.05, -16.044, 15.201], [-4.096, -13.196, 15.13], [-4.139, -24.686, 15.024], [-7.245, -24.669, 17.167], [-7.24, -21.802, 17.179], [-7.273, -18.935, 17.164], [-7.299, -16.054, 17.137], [-7.283, -13.157, 17.159], [-4.13, -24.691, 17.174], [-4.137, -21.787, 17.18], [-4.1, -18.917, 17.191], [-4.059, -16.049, 17.228], [-4.086, -13.175, 17.197], [-5.68, -23.239, 17.151], [-5.686, -20.346, 17.158], [-5.687, -17.479, 17.174], [-5.689, -14.614, 17.173], [-5.686, -26.126, 17.159], [-8.848, -23.235, 17.164], [-8.846, -20.376, 17.174], [-8.841, -17.5, 17.179], [-8.837, -14.601, 17.177], [-8.842, -26.094, 17.171], [-5.683, -23.235, 19.278], [-5.683, -20.36, 19.278], [-5.683, -17.485, 19.278], [-5.683, -14.611, 19.278], [-5.683, -26.11, 19.278], [-8.843, -23.235, 19.278], [-8.843, -20.36, 19.278], [-8.843, -17.485, 19.278], [-8.843, -14.611, 19.278], [-8.843, -26.11, 19.278], [-7.263, -21.798, 19.279], [-7.263, -18.923, 19.279], [-7.263, -16.048, 19.279], [-7.263, -13.173, 19.279], [-7.263, -24.672, 19.279], [-4.102, -21.798, 19.279], [-4.102, -18.923, 19.279], [-4.102, -16.048, 19.279], [-4.102, -13.173, 19.279], [-4.102, -24.672, 19.279], [-7.263, -24.672, 21.391], [-7.263, -21.798, 21.391], [-7.263, -18.923, 21.391], [-7.263, -16.048, 21.391], [-7.263, -13.173, 21.391], [-4.102, -24.672, 21.391], [-4.102, -21.798, 21.391], [-4.102, -18.923, 21.391], [-4.102, -16.048, 21.391], [-4.102, -13.173, 21.391], [-5.683, -23.235, 21.391], [-5.683, -20.36, 21.391], [-5.683, -17.485, 21.391], [-5.683, -14.611, 21.391], [-5.683, -26.11, 21.391], [-8.843, -23.235, 21.391], [-8.843, -20.36, 21.391], [-8.843, -17.485, 21.391], [-8.843, -14.611, 21.391], [-8.843, -26.11, 21.391]]}, "run_times": ["search of a film's placings with PET-MAD (152 atoms): 149 s on 16 vCPUs (AMD EPYC).", "r²SCAN+rVV10 relaxation of a slab, 5 runs (72 to 152 atoms): 39 to 627 s each on 16 vCPUs (AMD EPYC).", "r²SCAN+rVV10 levels of a slab (152 atoms): 99 s on 16 vCPUs (AMD EPYC)."]}